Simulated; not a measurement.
{"formula": "Ni3TeO8", "space_group": "P2", "property": "phonon spectrum", "method": {"name": "harmonic phonons by finite displacements in r²SCAN+U", "program": "The DFT code for the forces and phonopy 4.13 for the dynamical matrices, with our own scripts for the force constants, their interpolation and the sums", "known_error": "In our tests on crystals that r²SCAN makes magnetic metals, the highest optical frequency at Γ, without any longitudinal shift, was typically 4% from the measured one and at worst 19% (12 crystals), but it gave a stable ferromagnet (hcp Co) a large imaginary mode in two programs. Those tests had phonopy's usual interpolation, and not this one, which hasn't been tested against measurement. It's least sure for the softest sound waves, which it can make too stiff or too soft, and so for the displacements, above all in layers, chains or molecules."}, "notes": ["The force constants are from frozen waves at 8 distinct wavevectors, on a superlattice that is at least 8 Å across.", "Its magnetic state has less symmetry than its space group, as has any distortion that comes with it, which can split modes, and where it makes two kinds of one named point, the softer is listed.", "The electrons are smeared by 0.15 eV, which weakens any anomaly that comes from the Fermi surface.", "On a superlattice under 10 Å across the displacements may be off by 5% or more, since it has few of the long waves on which they rest.", "The sums over the modes are given whether or not the crystal survives to each temperature, and leave out anharmonicity, thermal expansion, the electrons' part and the spins' part.", "The k-points can move a metal's low modes far: in our tests a denser mesh raised one by half in one metal, and made a large imaginary one real in another.", "The spectrum is that of this magnetic state, and weak moments that the real metal lacks could hide an instability.", "An instability that the Fermi surface causes between the calculated wavevectors could be missed, as could a weak one to a uniform strain.", "The Debye temperature is that of a Debye spectrum with the same mean frequency, and can lie far from the usual one, which rests on the sound waves.", "Wavevectors q are in the reciprocal axes of the conventional cell.", "The values leave out spin–orbit coupling.", "The remaining notes are on the crystal's structure and ground state.", "r²SCAN+U can choose the wrong magnetic order, or give one to a crystal that really has none."], "caution": "Some of these results are doubtful; see the notes after them.", "structure": {"cell": {"a": 4.387, "b": 5.507, "c": 4.896, "beta": 88.59}, "sites": [["Ni", "1a", 0, 0, 0], ["Ni", "1b", 0, 0.6995, 0.5], ["Ni", "1c", 0.5, 0.4983, 0], ["Te", "1d", 0.5, 0.2052, 0.5], ["O", "2e", 0.2298, 0.7283, 0.1633], ["O", "2e", 0.2457, 0.9633, 0.6662], ["O", "2e", 0.2658, 0.2458, 0.1754], ["O", "2e", 0.2698, 0.4631, 0.6821]], "relaxed_in": "r²SCAN+U (U = 2.4 eV on Ni)", "starting_structure": "a calculated one from the Alexandria database"}, "values": {"has_imaginary_modes": false, "highest_frequency_cm-1": 723, "optical_frequencies_at_gamma_cm-1": [180, 200, 208, 216, 225, 240, 254, 265, 278, 297, 318, 328, 339, 351, 361, 378, 408, 425, 430, 466, 475, 504, 514, 531, 543, 560, 563, 593, 617, 642, 671, 705, 717], "frequencies_at_zone_boundary_cm-1": {"q = (0, 1/2, 0)": [97, 105, 134, 144, 168, 208, 214, 227, 244, 273, 274, 288, 305, 320, 329, 336, 348, 371, 383, 408, 417, 441, 477, 485, 515, 523, 533, 543, 564, 570, 595, 618, 647, 681, 696, 716], "q = (0, 0, 1/2)": [100, 110, 138, 152, 174, 202, 212, 224, 229, 246, 255, 274, 285, 294, 332, 343, 352, 366, 382, 406, 418, 437, 447, 463, 514, 525, 538, 547, 571, 586, 590, 613, 650, 678, 704, 715], "q = (1/2, 1/2, 0)": [110, 120, 132, 162, 180, 215, 234, 235, 248, 254, 266, 274, 295, 307, 311, 327, 345, 359, 369, 403, 415, 450, 454, 471, 504, 512, 533, 543, 561, 582, 606, 622, 639, 692, 697, 717], "q = (1/2, 0, 0)": [113, 137, 153, 170, 175, 205, 207, 213, 243, 249, 259, 263, 291, 312, 319, 330, 349, 363, 376, 398, 431, 454, 475, 489, 502, 521, 530, 543, 557, 583, 602, 624, 638, 671, 706, 720], "q = (1/2, 1/2, 1/2)": [134, 143, 165, 174, 181, 192, 204, 210, 238, 256, 258, 284, 297, 310, 312, 336, 345, 374, 380, 397, 424, 441, 457, 485, 514, 520, 532, 548, 573, 574, 608, 627, 637, 674, 693, 709], "q = (1/2, 0, 1/2)": [136, 148, 154, 167, 189, 201, 206, 209, 238, 243, 254, 272, 288, 306, 311, 329, 350, 367, 373, 389, 432, 462, 481, 498, 509, 531, 537, 540, 547, 576, 608, 625, 639, 660, 692, 722], "q = (0, 1/2, 1/2)": [138, 152, 154, 168, 182, 184, 203, 214, 250, 254, 262, 268, 284, 302, 317, 324, 353, 367, 381, 397, 420, 447, 470, 499, 517, 520, 531, 542, 551, 589, 604, 621, 634, 680, 694, 720]}, "dispersion_cm-1": {"(ζ, 0, 0)": {"ζ = 0": [0, 0, 0, 180, 200, 208, 216, 225, 240, 254, 265, 278, 297, 318, 328, 339, 351, 361, 378, 408, 425, 430, 466, 475, 504, 514, 531, 543, 560, 563, 593, 617, 642, 671, 705, 717], "ζ = 1/4*": [68, 79, 114, 183, 190, 201, 215, 222, 237, 258, 268, 273, 296, 305, 327, 333, 349, 358, 383, 405, 430, 449, 466, 480, 499, 516, 527, 547, 562, 574, 599, 617, 639, 673, 702, 721], "ζ = 1/2": [113, 137, 153, 170, 175, 205, 207, 213, 243, 249, 259, 263, 291, 312, 319, 330, 349, 363, 376, 398, 431, 454, 475, 489, 502, 521, 530, 543, 557, 583, 602, 624, 638, 671, 706, 720]}, "(0, ζ, 0)": {"ζ = 0": [0, 0, 0, 180, 200, 208, 216, 225, 240, 254, 265, 278, 297, 318, 328, 339, 351, 361, 378, 408, 425, 430, 466, 475, 504, 514, 531, 543, 560, 563, 593, 617, 642, 671, 705, 717], "ζ = 1/4*": [56, 63, 102, 164, 180, 209, 219, 228, 250, 256, 270, 285, 297, 319, 329, 341, 349, 370, 375, 412, 421, 436, 471, 487, 500, 517, 534, 544, 560, 570, 592, 617, 643, 676, 701, 716], "ζ = 1/2": [97, 105, 134, 144, 168, 208, 214, 227, 244, 273, 274, 288, 305, 320, 329, 336, 348, 371, 383, 408, 417, 441, 477, 485, 515, 523, 533, 543, 564, 570, 595, 618, 647, 681, 696, 716]}, "(0, 0, ζ)": {"ζ = 0": [0, 0, 0, 180, 200, 208, 216, 225, 240, 254, 265, 278, 297, 318, 328, 339, 351, 361, 378, 408, 425, 430, 466, 475, 504, 514, 531, 543, 560, 563, 593, 617, 642, 671, 705, 717], "ζ = 1/4*": [61, 64, 119, 174, 186, 199, 207, 219, 235, 239, 260, 285, 302, 318, 331, 338, 350, 361, 376, 410, 425, 439, 450, 472, 506, 518, 534, 543, 568, 580, 589, 613, 646, 674, 705, 715], "ζ = 1/2": [100, 110, 138, 152, 174, 202, 212, 224, 229, 246, 255, 274, 285, 294, 332, 343, 352, 366, 382, 406, 418, 437, 447, 463, 514, 525, 538, 547, 571, 586, 590, 613, 650, 678, 704, 715]}}, "density_of_states": {"bin_width_cm-1": 40, "percent_of_modes": [0, 1, 3, 5, 7, 9, 9, 7, 8, 6, 5, 6, 6, 8, 5, 6, 4, 6, 0]}, "mean_frequency_cm-1": 393, "mean_frequency_by_element_cm-1": {"Ni": 281, "Te": 241, "O": 454}, "debye_temperature_of_the_mean_frequency_K": 754, "widest_gap_cm-1": 10, "branch_groups": [{"branches": 32, "range_cm-1": [0, 627], "kinetic_energy_percent": {"O": 63, "Ni": 28}}, {"branches": 1, "range_cm-1": [634, 650], "kinetic_energy_percent": {"O": 93}}, {"branches": 3, "range_cm-1": [660, 723], "kinetic_energy_percent": {"O": 95}}], "zero_point_energy_meV_per_atom": 73.1, "vibrational_free_energy_meV_per_atom": {"50 K": 73, "100 K": 72, "200 K": 66, "298 K": 53, "600 K": -21, "1000 K": -175}, "vibrational_entropy_J_per_K_mol_atoms": {"50 K": 0.5, "100 K": 2.7, "200 K": 9.4, "298 K": 15.8, "600 K": 30.5, "1000 K": 42.6}, "isochoric_heat_capacity_J_per_K_mol_atoms": {"50 K": 1.4, "100 K": 5.8, "200 K": 13.8, "298 K": 18.3, "600 K": 22.9, "1000 K": 24.2}, "isochoric_specific_heat_at_298_K_J_per_g_K": 0.509, "mean_on_site_force_constant_N_per_m": {"Ni": 328, "Te": 608, "O": 219}, "rms_displacement_along_one_axis_at_298_K_Å": {"Ni": 0.058, "Te": 0.051, "O": 0.073}, "rms_displacement_along_one_axis_at_0_K_Å": {"Ni": 0.036, "Te": 0.027, "O": 0.053}, "rms_displacement_by_axis_at_298_K_Å": {"Ni": {"a": 0.061, "b": 0.058, "c": 0.055}, "Te": {"a": 0.053, "b": 0.051, "c": 0.049}, "O": {"a": 0.077, "b": 0.072, "c": 0.07}}}, "ground_state": {"method": "r²SCAN+U", "program": "dft", "energy_above_hull_meV_per_atom": 165, "magnetic_order": "ferromagnetic"}, "notes_on_the_results": {"notes": ["For the interpolation, each force constant is shared among its pair's periodic images, with weights that fall as the seventh power of their distance, and the shares are then adjusted to meet Born and Huang's conditions of rotational invariance and zero stress. That leaves the modes at the superlattice's own wavevectors as they were calculated.", "The zone's boundary is listed only where a wave doubles the cell. The softest mode there has 51% of its kinetic energy on Te, 25% on O and 24% on Ni.", "It's calculated as a metal, without LO–TO splitting, so if the real crystal has a gap, the top of each band of modes may be too low.", "The forces are those of its calculated ferromagnetic order at 0 K.", "The dispersion's lines are in the reciprocal axes of the conventional cell, and run from Γ up to the wave that doubles the primitive cell. A point with * is interpolated, which is least sure for the lowest branches, and can make a real mode imaginary, or an imaginary one real. On a superlattice under 10 Å across, a low mode with * can be off by half or more, as one was in our test of HfVGe. The moments make some equivalent directions unlike. Each line is only one of those, and its indices don't say which.", "The remaining notes are on the crystal's structure and ground state.", "The gap depends on the magnetic order: on the k-points of the final runs in r²SCAN+U, an order with opposed spins at +5.9 meV per Ni has a gap of about 0.3 eV, where the given order has none.", "A distortion to a lower symmetry strains the crystal by up to 1.5% and shifts atoms by up to 0.07 Å, which is averaged out in the structure that is given.", "The crystal comes out as a metal with its U, which suits insulators: a U favours moments, and an order of charges or orbitals that would open a gap can be missed."]}, "run_times": {"this_property": ["r²SCAN+U single point, 325 runs (spin-polarised): from 48 s (24 atoms, 288 k-points) to 10 min (48 atoms, 144 k-points) on 16 vCPUs, summing to 23 h.", "phonopy, phonon spectrum and thermal properties from given force constants (12 atoms): 4 s on 4 vCPUs (AMD EPYC).", "phonopy, phonon spectrum and thermal properties from given force constants (12 atoms): 4 s on 1 vCPU (Intel Xeon).", "phonopy, phonon density of states from given force constants (12 atoms): 1 s on 1 vCPU (Intel Xeon).", "phonopy, phonon dispersion from given force constants (12 atoms): 1 s on 1 vCPU (Intel Xeon).", "Together these used 363 vCPU-hours."]}}